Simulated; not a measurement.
{"formula": "Nb3B2", "space_group": "P4/mbm", "property": "dilute substitutional solute", "of": {"solute": "N", "on_the_site_of": "B"}, "method": {"name": "r²SCAN supercell, relaxed in a fixed cell and corrected for its strain", "program": "dft", "known_error": "In pure non-magnetic metals, plain r²SCAN missed 22 measured heats of solution by 0.13 eV on average and up to 0.5, 32 changes of volume by 0.6 Å³ and up to 3.8, with transition metals' the worst, and 18 bindings with a vacancy by 0.07 eV and up to 0.2, and all three heats at saturation were 0.3 to 0.7 eV too high; no compound was checked."}, "notes": ["One atom of N took the place of one of B in a supercell of 60 atoms that repeats every 9.4 Å, and the atoms were relaxed in the fixed cell.", "No site between the atoms was calculated. Each relaxation kept its starting symmetry, so a lower form with less would have been missed. Zero-point motion and the entropy of vibrations are left out."], "structure": {"cell": {"a": 6.206, "c": 3.296}, "sites": [["Nb", "2a", 0, 0, 0], ["Nb", "4h", 0.1784, 0.6784, 0.5], ["B", "4g", 0.3946, 0.8946, 0]], "relaxed_in": "r²SCAN", "starting_structure": "a calculated one from the Materials Project"}, "values": {"replaces": "B", "heat_of_solution_from_its_element_eV": -0.79, "chemical_potential_of_the_replaced_atom_for_that_heat_from_its_element_eV": -1.78, "heat_of_solution_at_saturation_eV": 2.29, "change_of_volume_Å3_per_solute_atom": -2.2}, "ground_state": {"method": "r²SCAN", "program": "dft", "energy_above_hull_meV_per_atom": 0, "magnetic_order": "none"}, "notes_on_the_results": {"notes": ["Its heat of solution on B is −0.79 eV, counted from N₂ molecules, so dissolving it gives off heat. That is for the growth of the host that favours the solute most, with a chemical potential, counted from the element at 0 K, of −1.78 eV for B, in equilibrium with elemental Nb. At saturation the heat on B is 2.29 eV, with chemical potentials, counted from the elements at 0 K, of −2.83 eV for N and −1.54 eV for B, in equilibrium with solid NbB from the Materials Project and solid Nb₂N from the Materials Project. The higher that is, the less dissolves there. The other elements' sites weren't calculated, and may be cheaper.", "Relaxing moves the nearest atom, B, by 0.22 Å outwards. By the cell's stress and the host's bulk modulus, each atom of N would shrink the crystal by 2.2 Å³, or 17% of a mean atom's volume. No moment was put on the solute."]}, "run_times": {"this_property": ["Choice of a supercell: 2 s on 16 vCPUs (AMD EPYC).", "r²SCAN single point, 5 runs: from 25 s (10 atoms, 1,080 k-points) to 3.8 min (60 atoms, 180 k-points) on 16 vCPUs (AMD EPYC), summing to 6.5 min.", "r²SCAN relaxation in a fixed cell, 2 runs (60 atoms, 24 k-points): 57 s (4 steps) and 99 s (8 steps) on 16 vCPUs (AMD EPYC).", "Together these used 2.4 vCPU-hours.", "Its runs, timed or not, include those on the perfect crystal, but not any shared ones behind its elements' energies and its competing phases."]}}